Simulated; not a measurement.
{"formula": "SrMg2In3", "space_group": "Cmcm", "property": "relaxed structure and formation energy", "method": {"name": "r²SCAN", "program": "dft", "known_error": "On alloys and other crystals with few anions or none in our tests, it missed measured formation enthalpies by 0.05 eV per atom and volumes by 1.5% on average. Its competing phases and elements may have used any of our builds. Put on one zero, their energies agreed within 0.13 meV per atom in nine of ten, but about one magnetic run in fifty ended in another state."}, "notes": ["A learned potential took the relaxation's first steps, and DFT finished it. No distortion of lower symmetry was looked for, except any that an order of spins or orbitals brings, so the crystal may be unstable against one.", "The hull is built from a list of measured and predicted phases of these elements, in the same method. Most of those were relaxed by a learned potential and then loosely by DFT, which in a few left the potential's cell as it was.", "The states at the Fermi level are averaged over about 0.1 eV.", "A label such as In1 counts that element's sites, in the structure's order.", "The formation energy is relative to fcc Sr (ferromagnetic in r²SCAN, unlike the real metal; the moments lower that metal by about 8 meV per Sr atom), hcp Mg and tetragonal In.", "Our list of phases has no other structure of this formula, so none was compared."], "caution": "Some of these results are doubtful; see the notes after them.", "structure": {"cell": {"a": 11.14, "b": 9.032, "c": 6.602}, "sites": [["Sr", "4c", 0, 0.1613, 0.25], ["Mg", "8e", 0.2805, 0, 0], ["In", "4c", 0, 0.5308, 0.25], ["In", "8g", 0.1413, 0.8008, 0.25]], "relaxed_in": "r²SCAN", "before_relaxation": {"source": "a calculated one from the Alexandria database", "space_group": "Cmcm", "cell": {"a": 11.44, "b": 9.922, "c": 6.026}, "sites": [["Sr", "4c", 0, 0.1887, 0.25], ["Mg", "8e", 0.268, 0, 0], ["In", "4c", 0, 0.543, 0.25], ["In", "8g", 0.1797, 0.7682, 0.25]]}}, "values": {"formation_energy_eV_per_atom": -0.296, "energy_above_hull_meV_per_atom": 82, "cohesive_energy_eV_per_atom": 2.36, "band_gap_eV": 0.0, "states_at_fermi_level_per_eV_per_atom": 0.33, "unenhanced_sommerfeld_coefficient_mJ_per_K2_per_mol_of_atoms": 0.77, "density_g_per_cm3": 4.81, "volume_Å3_per_atom": 27.68, "magnetic_order": "none", "dimensions_of_bonding": 3, "is_polar": false, "nearest_neighbours_Å": {"Mg–In": 2.89, "In–In": 2.9, "Sr–In": 3.34}, "neighbours": {"Sr": "9 In (7 at 3.34 to 3.67 and 2 at 4.19 Å) and 4 Mg at 3.82 Å", "Mg": "6 In (2 at 2.89, 2 at 2.96 and 2 at 3.30 Å), 2 Mg at 3.30 Å and 2 Sr at 3.82 Å", "In1": "4 In (2 at 2.90 and 2 at 3.35 Å), 4 Mg at 2.96 Å and 1 Sr at 3.34 Å", "In2": "4 Mg (2 at 2.89 and 2 at 3.30 Å), 2 In at 2.90 and 3.15 Å and 4 Sr (1 at 3.62, 2 at 3.67 and 1 at 4.19 Å)"}, "lowest_mixture_of_other_formulas": [{"formula": "SrMgIn3", "space_group": "I-4m2", "share_of_atoms": 0.417, "formation_energy_eV_per_atom": -0.444, "structure_is_from": "the Materials Project"}, {"formula": "Mg3In", "space_group": "Pm-3m", "share_of_atoms": 0.333, "formation_energy_eV_per_atom": -0.111, "structure_is_from": "the Materials Project"}, {"formula": "SrIn2", "space_group": "P6_3/mmc", "share_of_atoms": 0.25, "formation_energy_eV_per_atom": -0.621, "structure_is_from": "the Materials Project"}], "energy_above_that_mixture_meV_per_atom": 82}, "notes_on_the_results": {"notes": ["The crystal's relaxation moved far from the starting structure.", "No moments survive from a start with parallel spins."]}, "run_times": {"relaxation_and_ground_state": ["The learned potential PET-MAD, first guess at the structure, which DFT may not use (12 atoms): 12 s on 4 vCPUs (Intel Xeon).", "r²SCAN single point, 3 runs (12 atoms): from 16 s (96 k-points, light settings) to 35 s (96 k-points, spin-polarised, light settings) on 4 vCPUs (Intel Xeon), summing to 84 s.", "r²SCAN single point (12 atoms, 288 k-points): 12 s on 16 vCPUs (Intel Xeon).", "r²SCAN relaxation, 3 runs (12 atoms): from 9 s (120 k-points, 3 steps) to 29 s (120 k-points, 10 steps) on 16 vCPUs (Intel Xeon), summing to 59 s.", "r²SCAN single point with band energies (12 atoms, 144 k-points, bands at 133 k-points): 18 s on 16 vCPUs (AMD EPYC).", "Together these used 30 vCPU-minutes."]}}